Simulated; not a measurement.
{"formula": "SrGa2O4", "space_group": "Ama2", "property": "second-order optical susceptibility", "method": {"name": "r²SCAN perturbation theory to third order, for the electrons at low frequency with the ions held", "program": "The DFT code, with our own scripts for the figures over directions", "known_error": "In our tests on 17 crystals with gaps over 1.5 eV in r²SCAN, a main entry was typically 15% from the one measured with infrared light and at worst 3 times it, in NaNO₂, and small entries were far rougher."}, "notes": ["The response has local fields but no excitons, and keeps r²SCAN's own gap, which is about 3.4 eV on its k-mesh, though a mesh can miss the band edges.", "d is half of χ⁽²⁾, in Voigt's notation with x, y and z along a, b and c. Symmetry, and Kleinman's at low frequency, gives the entries that aren't listed, and all change sign in the inverted crystal.", "A powder's d is Kurtz and Perry's root mean square over orientations, which ignores phase matching. The largest d is a size, without its sign.", "Miller's ratio is the powder's d over the cube of the mean linear susceptibility.", "The remaining notes are on the crystal's structure and ground state.", "The gap in r²SCAN is typically 20 to 30% too narrow, by our tests."], "caution": "Some of these results are doubtful; see the notes after them.", "values": {"powder_d_pm_per_V": 0.89, "largest_d_with_pump_and_harmonic_polarised_alike_pm_per_V": 1.47, "light_polarised_for_that_d": "along c", "d_pm_per_V": {"d33": 1.47, "d32": -1.1, "d31": -0.55}, "refractive_indices_for_light_polarised": {"along a": 1.757, "along b": 1.775, "along c": 1.789}, "miller_ratio_pm_per_V": 0.09}, "structure": {"cell": {"a": 8.59, "b": 8.982, "c": 5.317}, "sites": [["Sr", "4b", 0.25, 0.0053, 0], ["Ga", "8c", 0.0524, 0.1767, 0.4589], ["O", "4a", 0, 0, 0.3057], ["O", "4b", 0.25, 0.2195, 0.343], ["O", "8c", 0.0544, 0.1711, 0.8029]], "relaxed_in": "r²SCAN", "starting_structure": "a calculated one from the Open Quantum Materials Database"}, "ground_state": {"method": "r²SCAN", "program": "dft", "energy_above_hull_meV_per_atom": 28, "magnetic_order": "none"}, "notes_on_the_results": {"notes": ["A vibration at Γ is imaginary, at 49i cm⁻¹, so in r²SCAN the crystal would distort, unless zero-point motion or heat holds it. The values are for the structure as it stands.", "The remaining notes are on the crystal's structure and ground state.", "The crystal lies 28 meV per atom above another structure of this formula, one from the Materials Project in space group P2_1/c."]}, "run_times": {"this_property": ["r²SCAN DFPT Raman tensors and χ⁽²⁾ with their ground state (14 atoms, 18 k-points, 75-point k-mesh for the density and further k-points of its own for the field's response): 2.0 min on 16 vCPUs (Intel Xeon)."]}}